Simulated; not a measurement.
{"material": "amorphous Ta₄₃Hf₃₂Zr₂₅ oxide", "family": "amorphous high-κ oxides", "design": {"base": "Ta", "second": "Zr", "second_percent": 25, "third": "Hf", "third_percent": 32, "fourth": null, "fourth_percent": 0, "nitrogen": 0}, "nominal_atomic_percent": {"Hf": 9.95, "O": 68.9, "Ta": 13.37, "Zr": 7.78}, "method": "One cell of this glass, which learned potentials quenched from the melt and DFT then relaxed. One cell's values scatter about the glass's. Springs kept the hot anions from pairing. So fast a quench leaves more disorder than a real glass has, and the composition may really crystallise or unmix. VASP then calculated the cells in r²SCAN+rVV10 at one k-point, without spin. A cell counts as relaxed if no force is over 0.15 eV/Å. A learned potential proposes how the ions follow a strain or a field, and directions in which it slides are pinned. That can leave one cell's modulus a fifth too high. The moduli are Voigt's averages, an upper bound. Neighbours are counted within 1.32 times the cation's usual distance to its three nearest anions, and their means are over the cations. The mean bond length averages each kind of bond's median. The formation energy is from the elements' crystals and molecules, whose runs had their own cutoff and k-meshes, with no correction. The electrons' responses are plain r²SCAN's. The spectrum is of independent electrons on a finer mesh, with the empty bands raised by HSE06's shift. Tauc's line is fitted where α is 30,000 to 200,000 per cm, and no gap is given where it ends well below the cells' lowest transitions. The index is at 633 nm, from ε∞ in a finite field, with that spectrum's dispersion.", "check_against_measurements": {"summary": "Against measurements on dense films and bulk glasses of oxides and oxynitrides, this method's mean error, and its root-mean-square error in a change, were: density 1% low and 5% (45 cases); Young's modulus 18% low and 21% (29 cases); index 1% high and 3% (34 cases); dielectric constant κ 3% low and 37% (76 cases); Tauc gap 13% low and 23% (31 cases, and 1 with no value). Over amorphous materials of all sorts, they were 1% high and 2% for 50 bond lengths, and 1% high and 13% for 53 coordination numbers. No formation energy or thermal conductivity was compared.", "properties": {"density": {"bar": "met", "least_change_taken_as_resolved": "12%"}, "Young's modulus": {"bar": "missed, with an error in a change of 21% (23% among films), against a bar of 11% and 64% for predicting no change", "least_change_taken_as_resolved": "26%"}, "refractive index": {"bar": "missed, with an error in a change of 4.1% among films, against a bar of 3.5% and 19% for predicting no change", "least_change_taken_as_resolved": "7%"}, "dielectric constant κ": {"bar": "missed, with an error in a change of 37% (45% among films), against a bar of 15% and 90% for predicting no change", "least_change_taken_as_resolved": "57%"}, "Tauc gap": {"bar": "missed, with an error in a change of 23%, against a bar of 9% and 39% for predicting no change", "least_change_taken_as_resolved": "26%"}, "mean bond length": {"bar": "missed, with an error in a change of 2.7% among films, against a bar of 2% and 22% for predicting no change", "least_change_taken_as_resolved": "4%"}, "mean coordination number": {"bar": "missed, with an error in a change of 13% (15% among films), against a bar of 10% and 69% for predicting no change", "least_change_taken_as_resolved": "17%"}}}, "atoms_in_the_cell": {"Hf": 10, "O": 71, "Ta": 14, "Zr": 8}, "density_g_per_cm3": 7.757, "youngs_modulus_gpa": 126.141, "mean_coordination": 6.219, "mean_bond_length_angstrom": 2.056, "formation_energy_ev_per_atom": -3.378, "static_dielectric_constant": 20.349, "refractive_index": 2.132, "tauc_gap_ev": 4.724, "bulk_modulus_gpa": 103.987, "shear_modulus_gpa": 48.597, "electronic_dielectric_constant": 4.38, "hse06_gap_between_levels_at_gamma_ev": 4.578, "failures": [], "structure_from_the_learned_potential": {"cubic_cell_side_angstrom": 11.058, "positions_angstrom": {"Hf": [[3.645, 1.397, 2.762], [3.31, 7.653, 10.727], [9.085, 2.815, 0.796], [9.344, 7.003, 6.52], [3.397, 3.618, 5.415], [0.053, 0.052, 6.932], [7.593, 0.769, 3.146], [0.09, 0.473, 10.84], [4.88, 2.678, 8.162], [3.741, 8.665, 2.817]], "O": [[7.937, 0.983, 1.18], [4.894, 10.199, 4.663], [7.963, 8.367, 0.08], [3.519, 3.202, 1.843], [9.997, 3.099, 7.559], [10.95, 10.404, 9.032], [9.437, 7.693, 2.279], [6.859, 6.749, 1.698], [5.572, 7.899, 3.521], [4.73, 4.992, 4.631], [8.682, 2.475, 3.072], [9.26, 8.629, 7.978], [10.417, 1.574, 5.538], [5.675, 4.666, 7.945], [5.462, 6.891, 6.51], [9.726, 1.755, 10.278], [10.718, 3.639, 3.766], [4.816, 8.174, 1.009], [0.809, 6.133, 2.646], [9.043, 0.177, 7.139], [3.614, 6.528, 2.872], [9.552, 0.001, 3.604], [10.787, 9.865, 0.721], [9.834, 5.76, 4.912], [7.44, 9.737, 2.788], [6.662, 8.343, 8.423], [1.081, 4.295, 9.067], [1.425, 8.172, 9.97], [4.551, 3.522, 10.039], [0.803, 3.985, 0.936], [7.816, 10.731, 9.494], [3.612, 1.758, 4.766], [7.376, 1.141, 5.282], [7.181, 5.99, 10.018], [1.176, 6.803, 5.397], [2.98, 8.588, 4.635], [0.399, 8.911, 3.364], [4.525, 0.922, 7.119], [6.445, 10.24, 6.603], [10.608, 1.597, 1.579], [7.059, 3.042, 0.015], [4.954, 0.966, 9.578], [2.288, 4.353, 3.813], [3.63, 9.54, 10.051], [1.154, 1.422, 7.818], [1.544, 1.415, 3.252], [5.637, 1.269, 3.438], [9.576, 4.501, 10.537], [4.46, 6.801, 9.359], [5.376, 3.018, 6.068], [3.073, 3.306, 7.418], [2.292, 8.312, 1.457], [4.556, 5.347, 1.039], [1.232, 4.085, 5.948], [10.272, 8.652, 5.551], [7.775, 6.044, 7.195], [4.987, 1.566, 0.929], [1.129, 9.092, 7.209], [10.49, 6.828, 10.992], [8.033, 3.639, 5.636], [8.862, 4.77, 1.789], [10.803, 6.727, 7.943], [7.164, 2.123, 8.014], [6.218, 4.118, 2.404], [3.619, 10.62, 1.893], [1.134, 10.687, 5.325], [7.919, 8.26, 5.302], [7.108, 5.74, 4.209], [5.953, 10.33, 0.372], [2.137, 0.775, 10.859], [2.059, 6.007, 0.048]], "Ta": [[1.196, 8.813, 5.105], [5.5, 5.858, 2.878], [0.829, 3.233, 7.567], [6.667, 8.759, 1.276], [5.243, 3.517, 0.693], [8.499, 2.083, 6.731], [0.336, 5.063, 10.616], [5.392, 0.772, 5.512], [0.177, 8.448, 8.67], [0.674, 5.343, 4.354], [6.114, 6.474, 8.571], [3.877, 0.058, 10.917], [10.821, 1.669, 3.563], [7.755, 9.805, 7.948]], "Zr": [[2.546, 5.028, 1.834], [0.274, 8.115, 1.397], [6.34, 4.896, 5.976], [5.936, 8.499, 5.448], [6.823, 0.982, 10.571], [8.503, 6.303, 0.443], [9.286, 9.007, 3.761], [8.643, 4.437, 3.738]]}}, "structure_relaxed_by_dft": {"cubic_cell_side_angstrom": 10.98, "positions_angstrom": {"Hf": [[3.56, 1.418, 2.69], [3.377, 7.686, 10.714], [9.007, 2.897, 0.746], [9.601, 6.67, 6.722], [3.361, 3.606, 5.337], [0.109, 10.926, 7.027], [7.454, 0.807, 3.056], [0.112, 0.546, 10.787], [4.852, 2.657, 8.123], [3.759, 8.682, 2.934]], "O": [[7.86, 1.047, 1.107], [4.668, 10.098, 4.613], [8.023, 8.397, 0.002], [3.45, 3.238, 1.793], [9.996, 3.006, 7.468], [10.742, 10.317, 9.063], [9.328, 7.696, 2.323], [6.84, 6.811, 1.671], [5.485, 7.782, 3.697], [4.735, 4.876, 4.477], [8.617, 2.474, 2.975], [9.159, 8.324, 7.949], [10.437, 1.496, 5.479], [5.771, 4.54, 7.908], [5.305, 6.616, 6.437], [9.444, 1.661, 10.144], [10.653, 3.594, 3.683], [4.831, 8.222, 1.108], [0.795, 6.189, 2.719], [9.028, 0.045, 6.921], [3.588, 6.526, 2.807], [9.425, 0.018, 3.526], [10.804, 9.849, 0.728], [9.734, 5.588, 4.919], [7.303, 9.716, 2.748], [6.445, 8.235, 7.949], [1.135, 4.047, 9.1], [1.612, 8.303, 9.854], [4.437, 3.54, 9.948], [0.719, 4.178, 0.859], [7.79, 10.417, 9.196], [3.48, 1.765, 4.699], [7.3, 1.107, 5.194], [7.158, 6.071, 9.91], [1.001, 6.592, 5.65], [2.855, 8.297, 4.697], [0.33, 8.933, 3.488], [4.312, 0.973, 7.063], [6.186, 10.329, 6.624], [10.556, 1.684, 1.461], [7.036, 3.094, 10.887], [5.121, 1.057, 9.496], [2.271, 4.348, 3.747], [3.813, 9.507, 9.95], [1.227, 1.307, 7.91], [1.475, 1.257, 3.181], [5.523, 1.278, 3.441], [9.512, 4.625, 10.384], [4.448, 6.749, 9.318], [5.344, 2.948, 6.002], [3.055, 3.329, 7.361], [2.304, 8.336, 1.53], [4.546, 5.355, 1.006], [1.229, 3.947, 5.859], [10.061, 8.273, 5.498], [7.81, 5.97, 7.067], [4.925, 1.606, 0.968], [0.789, 8.851, 7.295], [10.448, 7.068, 10.825], [8.0, 3.549, 5.55], [8.872, 4.815, 1.734], [10.845, 6.441, 8.347], [7.238, 2.005, 7.97], [6.262, 4.128, 2.32], [3.687, 10.561, 1.854], [1.241, 10.462, 5.49], [7.645, 8.647, 5.406], [7.093, 5.741, 4.169], [6.03, 10.355, 0.245], [2.192, 0.766, 10.771], [2.043, 6.101, 10.969]], "Ta": [[1.102, 8.596, 5.235], [5.464, 5.874, 2.838], [0.946, 3.105, 7.532], [6.685, 8.812, 1.166], [5.235, 3.506, 0.643], [8.508, 2.02, 6.601], [0.344, 5.212, 10.354], [5.268, 0.783, 5.488], [0.021, 8.356, 9.013], [0.641, 5.242, 4.356], [6.046, 6.385, 8.451], [3.997, 0.123, 10.818], [10.695, 1.628, 3.515], [7.738, 9.607, 7.573]], "Zr": [[2.494, 5.041, 1.765], [0.308, 8.128, 1.584], [6.32, 4.836, 5.888], [5.669, 8.466, 5.627], [7.121, 0.988, 10.209], [8.465, 6.36, 0.413], [9.087, 8.961, 3.836], [8.55, 4.424, 3.649]]}}, "run_times": ["melt and quench on the learned potential PET-MAD-S 1.6 (with VASP's single points, to correct its pressure), 6 runs (96 to 103 atoms): 4,029 to 6,722 s each on 4 vCPUs (AMD EPYC, Intel Xeon).", "r²SCAN+rVV10 relaxation in VASP, 6 runs (96 to 103 atoms): 445 to 1,530 s each on 16 vCPUs (AMD EPYC, Intel Xeon).", "r²SCAN response to a field in VASP, 4 runs (96 to 103 atoms): 1,024 to 2,155 s each on 16 vCPUs (AMD EPYC, Intel Xeon).", "r²SCAN+rVV10 force constants in VASP, 4 runs (96 to 103 atoms): 440 to 1,341 s each on 16 vCPUs (AMD EPYC, Intel Xeon).", "r²SCAN+rVV10 elastic constants in VASP, 6 runs (96 to 103 atoms): 1,054 to 2,080 s each on 16 vCPUs (AMD EPYC).", "HSE06 levels in VASP, 4 runs (96 to 103 atoms): 179 to 335 s each on 16 vCPUs (AMD EPYC, Intel Xeon).", "r²SCAN optical spectrum in VASP, 4 runs (96 to 103 atoms): 684 to 1,041 s each on 16 vCPUs (AMD EPYC, Intel Xeon)."]}